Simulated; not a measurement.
{"formula": "Ti5CN4", "space_group": "Immm", "property": "phonon-limited electrical resistivity", "method": {"name": "Harmonic phonons and their coupling to the electrons by linear response in r²SCAN, without spin–orbit coupling, and then the Boltzmann equation, whose result our own script scales to the converged plasma energy", "program": "dft", "known_error": "In our tests it gave 0.35 to 1.6 times the measured resistivities of 37 compounds, and typically 0.85 times."}, "notes": ["The mesh of phonons stands for a supercell 12 Å wide. The electrons' smearing of 0.4 eV, with which the phonons were calculated, can hide a weak charge-density wave. For the sums over the Fermi surface, the phonons and their coupling were interpolated onto a much denser mesh.", "The resistivity that is given without an axis is the inverse of the conductivity's mean over directions, the mean free path is a mean too, and the plasma energy a root mean square.", "In our tests on 20 superconductors, λ in r²SCAN was typically 1.5 times the value inferred from experiment."], "caution": "Some of these results are doubtful; see the notes after them.", "values": {"resistivity_300K_microohm_cm": 18, "resistivity_by_axis_300K_microohm_cm": {"a": 18, "b": 18, "c": 18}, "resistivity_rise_300K_percent_per_K": 0.45, "resistivity_77K_microohm_cm": 1.3, "resistivity_of_8nm_wire_along_best_of_three_axes_300K_microohm_cm": 23, "current_weighted_mean_free_path_300K_nm": 4.3, "drude_lifetime_300K_fs": 6.0, "electronic_thermal_conductivity_by_wiedemann_franz_300K_W_per_m_K": 41, "plasma_energy_eV": 6.7, "plasma_energy_by_axis_eV": {"a": 6.6, "b": 7.1, "c": 6.4}, "root_mean_square_fermi_speed_1e6_m_per_s": 0.66, "states_of_both_spins_at_fermi_level_per_eV_per_atom": 0.38, "electron_phonon_coupling_lambda": 0.65, "transport_electron_phonon_coupling": 0.85, "phonon_energy_below_which_half_of_the_transport_coupling_lies_meV": 31, "phonon_energy_below_which_half_of_the_resistivity_at_77K_lies_meV": 23}, "structure": {"cell": {"a": 3.005, "b": 4.25, "c": 15.032}, "sites": [["Ti", "2a", 0, 0, 0], ["Ti", "4i", 0, 0, 0.1999], ["Ti", "4i", 0, 0, 0.4009], ["C", "2d", 0.5, 0, 0.5], ["N", "4j", 0.5, 0, 0.1008], ["N", "4j", 0.5, 0, 0.2987]], "relaxed_in": "r²SCAN", "starting_structure": "a calculated one from the Alexandria database"}, "ground_state": {"method": "r²SCAN", "program": "dft", "energy_above_hull_meV_per_atom": 7, "magnetic_order": "none"}, "notes_on_the_results": {"notes": ["In μΩ cm, the resistivity is 1207 times the transport coupling, λ_tr, over the square of the plasma energy in eV, times 0.82 for how fully 300 K excites the phonons, and times 0.96 for the rest: the current favours the states that scatter least, and the bands change within kT of the Fermi level. The rise with temperature and the value at 77 K are by Ziman's formula, which at 77 K lay 10 to 80% above the full Boltzmann equation in our tests.", "The wire is a square one along b, the best of three directions at right angles, whose walls scatter every electron diffusely. Wires in other directions may differ: in our two tests on cubic metals, they gave up to 7% more in NiAl, and about twice as much in ReO₃.", "The mean free path isn't scaled to the converged plasma energy, and its convergence with the mesh for the Fermi surface wasn't checked. With an eighth of the points on the mesh for the Fermi surface, the resistivity comes out 2% lower, and changes by up to 2% along single directions, and the wire's differs by 1%. The full mesh's density of states is within 3% of the converged one. The phonons' own mesh wasn't refined. The phonons were calculated directly at none of the wavevectors that would double the primitive cell, so an instability there could be missed."]}, "run_times": {"this_property": ["r²SCAN single point, 2 runs (10 atoms): 4 s (96 k-points) and 27 s (960 k-points) on 4 vCPUs.", "r²SCAN relaxation (10 atoms, 400 k-points, 5 steps): 9 s on 16 vCPUs (Intel Xeon).", "r²SCAN DFPT electron–phonon coupling with its ground state, Boltzmann resistivity and Eliashberg equations (10 atoms, 405 k-points, 15-point q-mesh, 7,680-point fine k- and q-mesh): 45 min on 60 vCPUs (AMD EPYC).", "Together these used 45 vCPU-hours."]}}